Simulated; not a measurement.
{"formula": "BaTiO3", "space_group": "P4mm", "property": "relaxed structure and ground state", "method": {"name": "r²SCAN+rVV10", "program": "dft", "in_general": "The crystal is relaxed with density functional theory in a plane-wave PAW code, using r²SCAN+rVV10, with spin. That is r²SCAN, a meta-GGA functional, with the nonlocal rVV10 term for dispersion forces. DFT starts from a learned potential's guess (PET-MAD or PET-OMat) where that lies near the starting structure, and from the starting structure too where the guess goes far. A few collinear magnetic orders are tried wherever a moment survives, and the relaxation keeps the starting symmetry unless such an order lowers it. All this is at 0 K, for perfectly ordered crystals, without zero-point energy, spin–orbit coupling or a Hubbard U."}, "structure": {"cell": {"a": 3.967, "c": 4.065}, "sites": [["Ba", "1a", 0, 0, 0], ["Ti", "1b", 0.5, 0.5, 0.4832], ["O", "1b", 0.5, 0.5, 0.0314], ["O", "2c", 0.5, 0, 0.5182]], "relaxed_in": "r²SCAN+rVV10", "starting_structure": "a measured one from the Crystallography Open Database", "before_relaxation": {"space_group": "P4mm", "cell": {"a": 3.99, "c": 4.023}, "sites": [["Ba", "1a", 0, 0, 0], ["Ti", "1b", 0.5, 0.5, 0.478], ["O", "1b", 0.5, 0.5, 0.021], ["O", "2c", 0.5, 0, 0.512]]}}, "values": {"volume_Å3_per_atom": 12.8, "density_g_per_cm3": 6.05, "formation_energy_eV_per_atom": -3.488, "cohesive_energy_eV_per_atom": 6.63, "band_gap_eV": 2.23, "least_direct_gap_eV": 2.63, "magnetic_order": "none"}, "measured": ["Measured at 298 K: a = 3.990 Å and c = 4.023 Å (Aimi et al., Journal of the Ceramic Society of Japan, 2020; COD 1559964). The relaxed volume is 0.1% smaller. In the measured cell, the relaxed fractional coordinates put every atom within 0.03 Å of its measured place."], "notes_on_the_results": {"notes": ["Relaxed BaTiO₃: space group P4mm, 5 atoms in the primitive cell, 12.80 Å³ per atom, 6.05 g/cm³", "Neighbours: Ba has 12 O (4 at 2.79, 4 at 2.81 and 4 at 2.89 Å) [BaO₁₂ cuboctahedron]. Ti has 6 O (1 at 1.84, 4 at 1.99 and 1 at 2.23 Å) [TiO₆ octahedron, uneven bonds, angles 86 to 94°]. O1 has 2 Ti at 1.84 and 2.23 Å (180° apart) and 4 Ba at 2.81 Å. O2 has 2 Ti at 1.99 Å (172° apart) and 4 Ba (2 at 2.79 and 2 at 2.89 Å). The shortest Ba–Ti distance is 3.42 Å, Ba–Ba 3.97 Å and Ti–Ti 3.97 Å.", "Formation energy: −3.488 eV per atom, from bcc Ba (space group Im-3m), ω-Ti (space group P6/mmm, lower in r²SCAN+rVV10 than its usual form) and O₂ molecules.", "Magnetism: no moments survive from a start with parallel spins.", "Band gap (r²SCAN+rVV10): 2.23 eV, indirect, from A to Γ. The least direct gap is 2.63 eV, at Γ."]}, "run_times": {"this_calculation": ["r²SCAN+rVV10 single point (5 atoms, 128 k-points, spin-polarised): 8 s on 4 vCPUs (AMD EPYC).", "r²SCAN+rVV10 relaxation, 3 runs (5 atoms): from 23 s (588 k-points, 4 steps) to 37 s (128 k-points, 10 steps) on 4 vCPUs, summing to 89 s.", "r²SCAN+rVV10 single point with band energies, 2 runs (5 atoms, 128 k-points): 5 s (bands at 6 k-points) and 6 s (bands at 91 k-points) on 4 vCPUs (AMD EPYC).", "Together these used 7.2 vCPU-minutes."]}}